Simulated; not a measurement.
{"material": "amorphous Si₅₃Y₂₄Zr₂₃ oxynitride with 30% N", "family": "silicate glasses and oxynitrides", "design": {"base": "Si", "second": "Zr", "second_percent": 23, "third": "Y", "third_percent": 24, "fourth": null, "fourth_percent": 0, "nitrogen": 30}, "nominal_atomic_percent": {"N": 18.61, "O": 43.43, "Si": 20.12, "Y": 9.11, "Zr": 8.73}, "method": "One cell of this glass, which learned potentials quenched from the melt and DFT then relaxed. One cell's values scatter about the glass's. Springs kept the hot anions from pairing. So fast a quench leaves more disorder than a real glass has, and the composition may really crystallise or unmix. VASP then calculated the cells in r²SCAN+rVV10 at one k-point, without spin. A cell counts as relaxed if no force is over 0.15 eV/Å. A learned potential proposes how the ions follow a strain or a field, and directions in which it slides are pinned. That can leave one cell's modulus a fifth too high. The moduli are Voigt's averages, an upper bound. Neighbours are counted within 1.32 times the cation's usual distance to its three nearest anions, and their means are over the cations. The mean bond length averages each kind of bond's median. The formation energy is from the elements' crystals and molecules, whose runs had their own cutoff and k-meshes, with no correction. The electrons' responses are plain r²SCAN's. The spectrum is of independent electrons on a finer mesh, with the empty bands raised by HSE06's shift. Tauc's line is fitted where α is 30,000 to 200,000 per cm, and no gap is given where it ends well below the cells' lowest transitions. The index is at 633 nm, from ε∞ in a finite field, with that spectrum's dispersion.", "check_against_measurements": {"summary": "Against measurements on dense films and bulk glasses of oxides and oxynitrides, this method's mean error, and its root-mean-square error in a change, were: density 1% low and 5% (45 cases); Young's modulus 18% low and 21% (29 cases); index 1% high and 3% (34 cases); dielectric constant κ 3% low and 37% (76 cases); Tauc gap 13% low and 23% (31 cases, and 1 with no value). Over amorphous materials of all sorts, they were 1% high and 2% for 50 bond lengths, and 1% high and 13% for 53 coordination numbers. No formation energy or thermal conductivity was compared.", "properties": {"density": {"bar": "met", "least_change_taken_as_resolved": "12%"}, "Young's modulus": {"bar": "missed, with an error in a change of 21% (23% among films), against a bar of 11% and 64% for predicting no change", "least_change_taken_as_resolved": "26%"}, "refractive index": {"bar": "missed, with an error in a change of 4.1% among films, against a bar of 3.5% and 19% for predicting no change", "least_change_taken_as_resolved": "7%"}, "dielectric constant κ": {"bar": "missed, with an error in a change of 37% (45% among films), against a bar of 15% and 90% for predicting no change", "least_change_taken_as_resolved": "45%"}, "Tauc gap": {"bar": "missed, with an error in a change of 23%, against a bar of 9% and 39% for predicting no change", "least_change_taken_as_resolved": "26%"}, "mean bond length": {"bar": "missed, with an error in a change of 2.7% among films, against a bar of 2% and 22% for predicting no change", "least_change_taken_as_resolved": "4%"}, "mean coordination number": {"bar": "missed, with an error in a change of 13% (15% among films), against a bar of 10% and 69% for predicting no change", "least_change_taken_as_resolved": "17%"}}}, "atoms_in_the_cell": {"N": 19, "O": 43, "Si": 20, "Y": 9, "Zr": 9}, "density_g_per_cm3": 4.144, "youngs_modulus_gpa": 125.402, "mean_coordination": 5.263, "mean_bond_length_angstrom": 2.043, "formation_energy_ev_per_atom": -2.72, "bulk_modulus_gpa": 83.887, "shear_modulus_gpa": 50.127, "failures": [], "structure_from_the_learned_potential": {"cubic_cell_side_angstrom": 10.829, "positions_angstrom": {"N": [[9.51, 0.056, 10.36], [8.239, 1.467, 3.309], [10.468, 10.241, 6.005], [3.47, 4.839, 9.502], [3.311, 2.908, 0.791], [6.386, 4.523, 8.45], [1.069, 5.563, 3.936], [2.051, 7.472, 5.352], [6.979, 10.782, 1.415], [8.271, 0.016, 7.658], [3.4, 0.435, 9.524], [4.677, 8.413, 6.07], [8.313, 8.35, 6.797], [3.036, 8.543, 8.395], [0.895, 3.035, 2.411], [3.927, 6.708, 2.995], [8.433, 2.415, 8.987], [3.756, 9.127, 1.215], [3.275, 3.637, 3.521]], "O": [[1.226, 0.065, 8.112], [5.956, 0.051, 4.232], [0.99, 2.984, 8.452], [10.702, 10.738, 2.915], [4.946, 0.371, 6.995], [7.343, 2.331, 6.375], [1.037, 8.569, 1.624], [7.883, 5.8, 6.697], [0.375, 5.79, 8.656], [7.344, 4.602, 4.373], [5.961, 8.845, 8.362], [10.271, 8.923, 8.424], [5.239, 2.76, 4.956], [10.461, 3.527, 4.778], [2.27, 5.195, 6.798], [7.305, 6.215, 2.011], [4.152, 2.531, 8.223], [10.04, 6.928, 10.749], [2.425, 6.96, 10.81], [7.013, 3.649, 0.178], [1.491, 1.376, 5.617], [3.499, 9.34, 3.878], [2.536, 10.065, 6.035], [4.697, 6.57, 8.025], [0.857, 1.959, 10.744], [3.011, 1.085, 2.72], [9.427, 2.463, 0.951], [5.583, 1.974, 2.531], [9.773, 4.717, 2.429], [5.576, 6.202, 10.445], [7.758, 7.368, 4.484], [7.988, 8.633, 10.098], [5.867, 0.898, 9.562], [9.925, 2.031, 6.957], [10.639, 8.159, 3.871], [5.547, 4.489, 2.561], [8.756, 5.093, 9.492], [10.186, 6.526, 5.75], [5.037, 5.428, 5.319], [1.535, 9.451, 10.298], [5.832, 8.39, 2.91], [9.384, 9.084, 1.678], [0.207, 4.418, 0.015]], "Si": [[3.169, 8.692, 5.368], [9.429, 9.567, 7.153], [4.202, 8.387, 2.701], [10.74, 9.134, 2.633], [7.559, 3.824, 9.535], [4.573, 8.229, 7.745], [5.07, 5.34, 9.148], [0.58, 6.987, 4.701], [2.406, 10.013, 8.985], [4.644, 1.015, 8.452], [0.12, 4.286, 3.404], [1.14, 0.002, 6.429], [2.573, 2.634, 2.323], [6.714, 0.794, 2.992], [4.938, 3.269, 3.442], [8.579, 6.998, 5.81], [0.098, 3.06, 0.915], [2.349, 8.45, 0.609], [10.267, 5.549, 9.987], [8.365, 1.744, 7.411]], "Y": [[10.15, 1.361, 4.669], [4.407, 0.615, 0.871], [7.819, 3.945, 2.175], [3.745, 0.949, 4.904], [7.37, 6.983, 8.572], [7.346, 8.204, 1.396], [0.312, 4.252, 6.773], [6.483, 9.778, 6.107], [3.958, 5.316, 1.02]], "Zr": [[2.397, 6.327, 8.513], [3.075, 5.618, 4.65], [6.49, 4.17, 6.082], [6.167, 6.31, 3.671], [10.434, 1.583, 9.145], [7.542, 10.62, 9.667], [2.7, 2.847, 9.618], [10.22, 8.889, 10.368], [9.055, 0.523, 1.626]]}}, "structure_relaxed_by_dft": {"cubic_cell_side_angstrom": 10.792, "positions_angstrom": {"N": [[9.475, 0.072, 10.207], [8.289, 1.551, 3.215], [10.502, 10.305, 5.883], [3.656, 4.868, 9.684], [3.289, 2.839, 0.904], [6.476, 4.592, 8.46], [1.062, 5.547, 3.816], [1.946, 7.491, 5.257], [6.866, 10.77, 1.488], [8.197, 10.772, 7.322], [3.303, 0.494, 9.563], [4.588, 8.312, 6.016], [8.449, 8.28, 6.777], [3.086, 8.535, 8.437], [0.864, 2.854, 2.588], [3.881, 6.718, 3.037], [7.97, 2.07, 8.922], [3.65, 9.084, 1.217], [3.246, 3.76, 3.47]], "O": [[1.258, 0.081, 8.076], [6.024, 0.113, 4.294], [1.074, 3.04, 8.548], [10.564, 10.617, 2.773], [4.966, 0.319, 7.071], [7.535, 2.474, 6.184], [0.858, 8.408, 1.522], [7.903, 5.756, 6.692], [0.492, 5.767, 8.641], [7.332, 4.664, 4.339], [6.041, 8.778, 8.184], [10.318, 8.977, 8.321], [5.169, 2.814, 5.005], [10.368, 3.543, 4.866], [2.343, 5.214, 6.796], [7.354, 6.23, 2.059], [4.267, 2.539, 8.319], [9.439, 6.74, 10.188], [2.329, 6.915, 10.784], [6.979, 3.726, 0.154], [1.564, 1.498, 5.664], [3.492, 9.35, 3.872], [2.531, 10.059, 6.03], [4.678, 6.541, 8.048], [0.847, 2.167, 0.062], [3.118, 1.091, 2.911], [9.358, 2.467, 0.7], [5.638, 2.076, 2.597], [9.837, 4.359, 2.303], [5.922, 6.518, 10.304], [7.543, 7.459, 4.624], [7.954, 8.752, 9.945], [5.732, 0.692, 9.706], [9.94, 2.095, 7.212], [10.428, 8.064, 3.777], [5.496, 4.539, 2.553], [9.171, 4.275, 9.281], [10.122, 6.411, 5.622], [5.03, 5.433, 5.29], [1.463, 9.406, 10.248], [5.781, 8.382, 2.838], [9.18, 8.965, 1.538], [0.337, 4.621, 0.218]], "Si": [[3.092, 8.679, 5.334], [9.485, 9.579, 7.016], [4.137, 8.376, 2.696], [10.515, 9.015, 2.514], [7.508, 3.64, 9.454], [4.585, 8.193, 7.7], [5.218, 5.438, 9.255], [0.516, 6.95, 4.589], [2.366, 10.007, 8.973], [4.605, 0.976, 8.509], [0.159, 4.193, 3.498], [1.173, 0.108, 6.433], [2.561, 2.556, 2.436], [6.741, 0.855, 3.027], [4.902, 3.327, 3.481], [8.563, 6.944, 5.785], [10.783, 3.232, 1.127], [2.243, 8.422, 0.595], [10.269, 5.384, 9.861], [8.349, 1.7, 7.292]], "Y": [[10.237, 1.361, 4.479], [4.447, 0.577, 0.933], [7.7, 3.92, 2.169], [3.893, 0.887, 5.044], [7.549, 6.992, 8.593], [7.039, 8.056, 1.081], [0.389, 4.172, 6.847], [6.566, 9.468, 5.922], [3.641, 5.187, 1.258]], "Zr": [[2.52, 6.308, 8.623], [3.05, 5.631, 4.754], [6.513, 4.212, 6.085], [6.099, 6.351, 3.641], [10.222, 1.913, 9.405], [7.484, 10.652, 9.305], [2.732, 2.812, 9.688], [10.09, 8.852, 10.234], [8.899, 0.476, 1.491]]}}, "run_times": ["melt and quench on the learned potential PET-MAD-S 1.6 (with VASP's single points, to correct its pressure), 6 runs (100 to 103 atoms): 3,221 to 3,569 s each on 4 vCPUs (Intel Xeon).", "r²SCAN+rVV10 relaxation in VASP, 6 runs (100 to 103 atoms): 281 to 1,370 s each on 16 vCPUs (AMD EPYC, Intel Xeon).", "r²SCAN response to a field in VASP, 4 runs (100 to 103 atoms): 846 to 2,690 s each on 16 vCPUs (AMD EPYC, Intel Xeon).", "r²SCAN+rVV10 force constants in VASP, 4 runs (100 to 103 atoms): 518 to 1,537 s each on 16 vCPUs (AMD EPYC).", "r²SCAN+rVV10 elastic constants in VASP, 6 runs (100 to 103 atoms): 727 to 1,200 s each on 16 vCPUs (AMD EPYC, Intel Xeon).", "HSE06 levels in VASP, 4 runs (100 to 103 atoms): 209 to 339 s each on 16 vCPUs (AMD EPYC).", "r²SCAN optical spectrum in VASP, 4 runs (100 to 103 atoms): 539 to 1,161 s each on 16 vCPUs (AMD EPYC, Intel Xeon)."]}